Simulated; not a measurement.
{"series": "Capture at the (+1/0) level of Te_Si in silicon, alone and with a neighbouring defect", "what_changes": "the neighbour", "about": "These values are gathered from the members' own records, and the series may have further members that aren't given here. A pair of members is compared in the methods that have both. The methods disagree on it if two put it in opposite orders, each by more than any stated margin, and it's otherwise too close to tell if one is within that margin. Signs are counted likewise. A percentage is null where the mean size is within the margin. Agreement between methods doesn't show that they're right.", "quantities": [{"quantity": "the level above the valence band, in eV", "methods_and_checks": ["DFT, in supercells of 120 to 224 sites, with the screened hybrid HSE06, r²SCAN with 1/ε∞ of exact exchange (DD-r²SCAN), the middle-range hybrid HISS and plain r²SCAN. Each has its own band edges and its own curves, along the line between the two charges' minima. A small v is a vacancy. HSE06's levels passed their lab check, missing 55 measured ones, mostly in Si, Ge and GaN, by 0.13 eV on average (10% of the gap), while HISS's and r²SCAN's failed it. HSE06's differences within a host missed by 0.14 eV, nearly their own mean size, its only three in oxides were about 0.4 eV too shallow, and no gate oxide or silicon nitride was checked."], "members": [{"member": "Te_Si", "HSE06": 1.01, "DD-r²SCAN": 0.97, "HISS": 1.3, "r²SCAN": 0.67}, {"member": "Te_Si–v_Si", "note": "Its own record has further notes.", "HSE06": 0.51, "DD-r²SCAN": 0.46, "HISS": 0.68}, {"member": "B_Si–Te_Si", "note": "Its own record has further notes.", "HSE06": 1.04, "DD-r²SCAN": 0.99, "HISS": 1.34, "r²SCAN": 0.69}, {"member": "C_Si–Te_Si", "HSE06": 0.52, "HISS": 0.81, "r²SCAN": 0.28}, {"member": "Te_Si–C_i", "HSE06": 0.59, "DD-r²SCAN": 0.6, "HISS": 0.86}, {"member": "Te_Si–O_i", "note": "Its own record has further notes.", "HSE06": 1.04, "DD-r²SCAN": 1.0, "HISS": 1.33, "r²SCAN": 0.69}, {"member": "Al_Si–Te_Si", "note": "Its own record has further notes.", "HSE06": 1.07, "DD-r²SCAN": 1.01, "HISS": 1.35}, {"member": "S_Si–Te_Si", "note": "Its own record has further notes.", "HSE06": 1.06, "HISS": 1.35, "r²SCAN": 0.71}, {"member": "Ga_Si–Te_Si", "note": "Its own record has further notes.", "HSE06": 1.08, "DD-r²SCAN": 1.03, "HISS": 1.37}, {"member": "Ge_Si–Te_Si", "note": "Its own record has further notes.", "DD-r²SCAN": 0.98, "HISS": 1.3, "r²SCAN": 0.68}, {"member": "Se_Si–Te_Si", "note": "Its own record has further notes.", "HSE06": 1.05, "DD-r²SCAN": 1.0, "HISS": 1.33}, {"member": "In_Si–Te_Si", "note": "Its own record has further notes.", "HSE06": 1.06, "DD-r²SCAN": 1.01, "HISS": 1.35}, {"member": "Sn_Si–Te_Si", "note": "Its own record has further notes.", "HSE06": 1.03, "DD-r²SCAN": 0.99, "HISS": 1.32, "r²SCAN": 0.69}, {"member": "Sb_Si–Te_Si", "note": "Its own record has further notes. In Sb_Si–Te_Si(+1), Te has left its site. In Sb_Si–Te_Si(0), Te has left its site.", "HSE06": 1.06, "DD-r²SCAN": 1.0, "HISS": 1.35, "r²SCAN": 0.71}, {"member": "Te_Si–Te_Si", "note": "Its own record has further notes.", "HSE06": 1.06, "HISS": 1.34, "r²SCAN": 0.71}, {"member": "Pt_Si–Te_Si", "note": "Its own record has further notes.", "HISS": 0.79, "r²SCAN": 0.44}, {"member": "Au_Si–Te_Si", "note": "Its own record has further notes.", "HSE06": 0.46, "DD-r²SCAN": 0.47, "HISS": 0.63, "r²SCAN": 0.29}, {"member": "Bi_Si–Te_Si", "note": "Its own record has further notes. In Bi_Si–Te_Si(+1), Te has left its site. In Bi_Si–Te_Si(0), Te has left its site.", "HSE06": 1.06, "DD-r²SCAN": 0.99, "HISS": 1.34}]}, {"quantity": "the mean of the two charges' relaxation energies, in eV", "methods_and_checks": ["DFT, in supercells of 120 to 224 sites, with the screened hybrid HSE06, r²SCAN with 1/ε∞ of exact exchange (DD-r²SCAN), the middle-range hybrid HISS and plain r²SCAN. Each has its own band edges and its own curves, along the line between the two charges' minima. A small v is a vacancy. These missed their lab check: 20 in HSE06, mostly in GaN, were too large by 0.17 eV on average (53% of their mean), as an offset and not a factor, though changes within a host were good to 28%."], "members": [{"member": "Te_Si", "HSE06": 0.02, "DD-r²SCAN": 0.02, "HISS": 0.01, "r²SCAN": 0.01}, {"member": "Te_Si–v_Si", "note": "Its own record has further notes.", "DD-r²SCAN": 0.19}, {"member": "B_Si–Te_Si", "note": "Its own record has further notes.", "HSE06": 0.02, "DD-r²SCAN": 0.03, "HISS": 0.02, "r²SCAN": 0.02}, {"member": "C_Si–Te_Si", "r²SCAN": 0.09}, {"member": "Te_Si–C_i", "r²SCAN": 0.08}, {"member": "Te_Si–O_i", "note": "Its own record has further notes.", "HSE06": 0.01, "DD-r²SCAN": 0.01, "HISS": 0.01, "r²SCAN": 0.01}, {"member": "Al_Si–Te_Si", "note": "Its own record has further notes.", "HSE06": 0.03, "DD-r²SCAN": 0.03, "HISS": 0.03, "r²SCAN": 0.02}, {"member": "S_Si–Te_Si", "note": "Its own record has further notes.", "HSE06": 0.01, "DD-r²SCAN": 0.01, "HISS": 0.01, "r²SCAN": 0.01}, {"member": "Ga_Si–Te_Si", "note": "Its own record has further notes.", "HSE06": 0.02, "DD-r²SCAN": 0.03, "HISS": 0.02}, {"member": "Ge_Si–Te_Si", "note": "Its own record has further notes.", "HSE06": 0.01, "DD-r²SCAN": 0.02, "HISS": 0.01, "r²SCAN": 0.01}, {"member": "Se_Si–Te_Si", "note": "Its own record has further notes.", "HSE06": 0.01, "DD-r²SCAN": 0.01, "HISS": 0.01, "r²SCAN": 0.01}, {"member": "In_Si–Te_Si", "note": "Its own record has further notes.", "HSE06": 0.03, "DD-r²SCAN": 0.04, "HISS": 0.03, "r²SCAN": 0.02}, {"member": "Sn_Si–Te_Si", "note": "Its own record has further notes.", "HSE06": 0.01, "DD-r²SCAN": 0.01, "HISS": 0.01, "r²SCAN": 0.01}, {"member": "Sb_Si–Te_Si", "note": "Its own record has further notes. In Sb_Si–Te_Si(+1), Te has left its site. In Sb_Si–Te_Si(0), Te has left its site.", "HSE06": 0.03, "DD-r²SCAN": 0.04, "HISS": 0.03, "r²SCAN": 0.03}, {"member": "Te_Si–Te_Si", "note": "Its own record has further notes.", "HSE06": 0.01, "DD-r²SCAN": 0.02, "HISS": 0.01, "r²SCAN": 0.01}, {"member": "Pt_Si–Te_Si", "note": "Its own record has further notes.", "HSE06": 0.17, "HISS": 0.19}, {"member": "Au_Si–Te_Si", "note": "Its own record has further notes.", "DD-r²SCAN": 0.15}, {"member": "Bi_Si–Te_Si", "note": "Its own record has further notes. In Bi_Si–Te_Si(+1), Te has left its site. In Bi_Si–Te_Si(0), Te has left its site.", "HSE06": 0.03, "DD-r²SCAN": 0.04, "HISS": 0.03, "r²SCAN": 0.03}]}, {"quantity": "the classical barrier to capturing an electron, in eV, where the level is in the gap and the curves give one under 2.5", "methods_and_checks": ["DFT, in supercells of 120 to 224 sites, with the screened hybrid HSE06, r²SCAN with 1/ε∞ of exact exchange (DD-r²SCAN), the middle-range hybrid HISS and plain r²SCAN. Each has its own band edges and its own curves, along the line between the two charges' minima. A small v is a vacancy. These missed their lab check: half of 16 in HSE06 were 0.12 to 2.3 eV where the measured activation energy is under 0.09, so a high one doesn't show that the real capture is slow."], "members": [{"member": "Te_Si", "note": "HSE06's, DD-r²SCAN's and HISS's rest on an extended curve."}, {"member": "Te_Si–v_Si", "note": "Its own record has further notes. HSE06's, DD-r²SCAN's, HISS's and r²SCAN's rest on an extended curve."}, {"member": "B_Si–Te_Si", "note": "Its own record has further notes. HISS's rests on an extended curve.", "HISS": 0.06, "r²SCAN": 0.08}, {"member": "C_Si–Te_Si", "note": "HSE06's, DD-r²SCAN's and r²SCAN's rest on an extended curve."}, {"member": "Te_Si–C_i", "note": "DD-r²SCAN's rests on an extended curve."}, {"member": "Te_Si–O_i", "note": "Its own record has further notes. HSE06's is 0.2 to 0.3, by where the extension begins. r²SCAN's rests on an extended curve."}, {"member": "Al_Si–Te_Si", "note": "Its own record has further notes. DD-r²SCAN's and HISS's rest on an extended curve.", "HSE06": 0.05, "HISS": 0.03, "r²SCAN": 0.02}, {"member": "S_Si–Te_Si", "note": "Its own record has further notes. HSE06's and HISS's rest on an extended curve."}, {"member": "Ga_Si–Te_Si", "note": "Its own record has further notes. DD-r²SCAN's rests on an extended curve.", "HSE06": 0.03, "HISS": 0.02}, {"member": "Ge_Si–Te_Si", "note": "Its own record has further notes. HSE06's, HISS's and r²SCAN's rest on an extended curve."}, {"member": "Se_Si–Te_Si", "note": "Its own record has further notes. HSE06's and HISS's rest on an extended curve."}, {"member": "In_Si–Te_Si", "note": "Its own record has further notes. HSE06's, DD-r²SCAN's and HISS's rest on an extended curve.", "HSE06": 0.03, "HISS": 0.03, "r²SCAN": 0.02}, {"member": "Sn_Si–Te_Si", "note": "Its own record has further notes."}, {"member": "Sb_Si–Te_Si", "note": "Its own record has further notes. In Sb_Si–Te_Si(+1), Te has left its site. In Sb_Si–Te_Si(0), Te has left its site. HSE06's, DD-r²SCAN's, HISS's and r²SCAN's rest on an extended curve.", "HSE06": 0.02, "HISS": 0.02, "r²SCAN": 0.02}, {"member": "Te_Si–Te_Si", "note": "Its own record has further notes.", "r²SCAN": 0.08}, {"member": "Pt_Si–Te_Si", "note": "Its own record has further notes. HSE06's is 0.2 to 0.3, by where the extension begins. r²SCAN's rests on an extended curve. In HSE06 the range of the electron's barrier includes an extension from a point at which two orbitals seem to mix, which tends to be too high.", "r²SCAN": 0.09}, {"member": "Au_Si–Te_Si", "note": "Its own record has further notes. HSE06's, DD-r²SCAN's, HISS's and r²SCAN's rest on an extended curve."}, {"member": "Bi_Si–Te_Si", "note": "Its own record has further notes. In Bi_Si–Te_Si(+1), Te has left its site. In Bi_Si–Te_Si(0), Te has left its site. HSE06's, DD-r²SCAN's, HISS's and r²SCAN's rest on an extended curve.", "HSE06": 0.03, "HISS": 0.02, "r²SCAN": 0.02}]}, {"quantity": "the classical barrier to capturing a hole, in eV, where the level is in the gap and the curves give one under 2.5", "methods_and_checks": ["DFT, in supercells of 120 to 224 sites, with the screened hybrid HSE06, r²SCAN with 1/ε∞ of exact exchange (DD-r²SCAN), the middle-range hybrid HISS and plain r²SCAN. Each has its own band edges and its own curves, along the line between the two charges' minima. A small v is a vacancy. These missed their lab check: half of 16 in HSE06 were 0.12 to 2.3 eV where the measured activation energy is under 0.09, so a high one doesn't show that the real capture is slow."], "members": [{"member": "Te_Si", "note": "HSE06's is over 2.5."}, {"member": "Te_Si–v_Si", "note": "Its own record has further notes. HSE06's, DD-r²SCAN's and r²SCAN's rest on an extended curve.", "r²SCAN": 0.04}, {"member": "B_Si–Te_Si", "note": "Its own record has further notes. HSE06's is over 2.5."}, {"member": "C_Si–Te_Si", "note": "DD-r²SCAN's rests on an extended curve."}, {"member": "Te_Si–C_i", "note": "HSE06's, DD-r²SCAN's, HISS's and r²SCAN's rest on an extended curve."}, {"member": "Te_Si–O_i", "note": "Its own record has further notes. HSE06's is over 2.5."}, {"member": "Al_Si–Te_Si", "note": "Its own record has further notes. HSE06's is over 2.5. r²SCAN's rests on an extended curve."}, {"member": "S_Si–Te_Si", "note": "Its own record has further notes. HSE06's is over 2.5."}, {"member": "Ga_Si–Te_Si", "note": "Its own record has further notes. HSE06's is over 2.5."}, {"member": "Ge_Si–Te_Si", "note": "Its own record has further notes. HSE06's is over 2.5."}, {"member": "Se_Si–Te_Si", "note": "Its own record has further notes. HSE06's is over 2.5."}, {"member": "In_Si–Te_Si", "note": "Its own record has further notes. HSE06's is over 2.5. r²SCAN's rests on an extended curve."}, {"member": "Sn_Si–Te_Si", "note": "Its own record has further notes. HSE06's is over 2.5."}, {"member": "Sb_Si–Te_Si", "note": "Its own record has further notes. In Sb_Si–Te_Si(+1), Te has left its site. In Sb_Si–Te_Si(0), Te has left its site. HSE06's is over 2.5."}, {"member": "Te_Si–Te_Si", "note": "Its own record has further notes. HSE06's is over 2.5."}, {"member": "Pt_Si–Te_Si", "note": "Its own record has further notes. HSE06's, DD-r²SCAN's, HISS's and r²SCAN's rest on an extended curve."}, {"member": "Au_Si–Te_Si", "note": "Its own record has further notes. HSE06's, DD-r²SCAN's, HISS's and r²SCAN's rest on an extended curve.", "HSE06": 0.17, "r²SCAN": 0.05}, {"member": "Bi_Si–Te_Si", "note": "Its own record has further notes. In Bi_Si–Te_Si(+1), Te has left its site. In Bi_Si–Te_Si(0), Te has left its site. HSE06's is over 2.5."}]}]}